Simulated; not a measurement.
{"formula": "Mn6CoRu", "space_group": "Cmmm", "property": "relaxed structure and formation energy", "method": {"name": "r²SCAN", "program": "dft", "known_error": "On magnetic metals in our tests, it missed measured formation enthalpies by 0.08 eV per atom and volumes by 2% on average. Its competing phases and elements may have used any of our builds. Put on one zero, their energies agreed within 0.13 meV per atom in nine of ten, but about one magnetic run in fifty ended in another state."}, "notes": ["A learned potential took the relaxation's first steps, and DFT finished it. No distortion of lower symmetry was looked for, except any that an order of spins or orbitals brings, so the crystal may be unstable against one.", "The hull is built from a list of measured and predicted phases of these elements, in the same method. Most of those were relaxed by a learned potential and then loosely by DFT, which in a few left the potential's cell as it was.", "In our tests the cohesive energies of 22 transition metals missed by 0.4 eV per atom on average, and a compound carries its elements' errors in proportion.", "The states at the Fermi level are averaged over about 0.1 eV.", "A label such as Mn1 counts that element's sites, in the structure's order.", "The formation energy is relative to antiferromagnetic δ-Mn (lower in r²SCAN than its usual form), ferromagnetic fcc Co (lower in r²SCAN than its usual form) and hcp Ru.", "Our list of phases has no other structure of this formula, so none was compared.", "r²SCAN puts the magnetic metals Cr, Fe and Co too low in energy beside many of their compounds, so one that has been made can seem unstable, most of all where that element is among its competing phases. In our tests, the formation energies of CoSb, Co₂P, Zr₂Co, HfCo₂, FeGe, FeSi and Cr₃Si lay about 0.1 to 0.2 eV per atom above measured ones, but those of Pt's alloys with Cr or Fe (CrPt₃, FePt, FePt₃ and Fe₃Pt) lay about as far below.", "r²SCAN can give a metal moments that are too large, or that the real one lacks, and can choose the wrong order.", "r²SCAN's large moments on Mn made several metals' volumes over 5% too large in our tests."], "values": {"formation_energy_eV_per_atom": -0.138, "energy_above_hull_meV_per_atom": 23, "cohesive_energy_eV_per_atom": 3.94, "band_gap_eV": 0.0, "states_at_fermi_level_per_eV_per_atom": 0.35, "unenhanced_sommerfeld_coefficient_mJ_per_K2_per_mol_of_atoms": 0.82, "density_g_per_cm3": 7.55, "volume_Å3_per_atom": 13.46, "magnetic_order": "ferrimagnetic", "kind_of_order_is_decided_in_this_method": true, "net_moment_μB_per_formula_unit": 8.92, "dimensions_of_bonding": 3, "is_polar": false, "nearest_neighbours_Å": {"Mn–Co": 2.54, "Mn–Mn": 2.61, "Mn–Ru": 2.61}, "neighbours": {"Mn1": "8 Mn (4 at 2.61 and 4 at 2.84 Å), 2 Co at 2.61 Å and 2 Ru at 2.61 Å [cuboctahedron]", "Mn2": "2 Co at 2.54 Å, 8 Mn (2 at 2.61, 2 at 2.63 and 4 at 2.84 Å) and 2 Ru at 2.68 Å", "Mn3": "8 Mn (6 at 2.61 and 2 at 2.63 Å), 2 Ru at 2.78 Å and 2 Co at 2.90 Å [cuboctahedron]", "Co": "12 Mn (4 at 2.54, 4 at 2.61 and 4 at 2.90 Å) [distorted cuboctahedron]", "Ru": "12 Mn (4 at 2.61, 4 at 2.68 and 4 at 2.78 Å) [cuboctahedron]"}, "shortest_distances_of_other_pairs_Å": {"Co–Ru": 3.34}, "lowest_mixture_of_other_formulas": [{"formula": "Mn3Ru", "space_group": "P4/mmm", "share_of_atoms": 0.5, "formation_energy_eV_per_atom": -0.151, "structure_is_from": "our own calculations"}, {"formula": "Mn2Co", "space_group": "I4/mmm", "share_of_atoms": 0.375, "formation_energy_eV_per_atom": -0.227, "structure_is_from": "our own calculations"}, {"formula": "Mn", "share_of_atoms": 0.125}], "energy_above_that_mixture_meV_per_atom": 23}, "structure": {"cell": {"a": 6.682, "b": 8.035, "c": 4.012}, "sites": [["Mn", "4e", 0.25, 0.25, 0], ["Mn", "4h", 0.2329, 0, 0.5], ["Mn", "4j", 0, 0.2603, 0.5], ["Co", "2a", 0, 0, 0], ["Ru", "2b", 0.5, 0, 0]], "relaxed_in": "r²SCAN", "before_relaxation": {"source": "a calculated one from the Alexandria database", "space_group": "Cmmm", "cell": {"a": 7.169, "b": 7.252, "c": 3.639}, "sites": [["Mn", "4e", 0.25, 0.25, 0], ["Mn", "4h", 0.2427, 0, 0.5], ["Mn", "4j", 0, 0.2422, 0.5], ["Co", "2a", 0, 0, 0], ["Ru", "2b", 0.5, 0, 0]]}}, "run_times": {"relaxation_and_ground_state": ["The learned potential PET-OMat, first guess at the structure, which DFT may not use (8 atoms): 8 s on 4 vCPUs (AMD EPYC).", "r²SCAN single point, 2 runs (8 atoms, spin-polarised): 31 s (120 k-points) and 48 s (448 k-points, light settings) on 4 vCPUs.", "r²SCAN relaxation, 2 runs (8 atoms, spin-polarised): 32 s (324 k-points, 7 steps) and 2.0 min (384 k-points, 17 steps) on 4 vCPUs (Intel Xeon 6975P-C).", "r²SCAN single point, 40 runs (spin-polarised): from 10 s (8 atoms, 90 k-points) to 2.3 min (8 atoms, 400 k-points, light settings) on 4 vCPUs (AMD EPYC), summing to 16 min.", "r²SCAN single point, 12 runs (spin-polarised): from 9 s (8 atoms, 400 k-points, light settings) to 61 s (16 atoms, 256 k-points, light settings) on 16 vCPUs (AMD EPYC), summing to 4.2 min.", "r²SCAN single point (8 atoms, 704 k-points, spin-polarised): 13 s on 4 vCPUs (AMD EPYC 9R45).", "r²SCAN relaxation, 7 runs (spin-polarised): from 10 s (8 atoms, 350 k-points, 6 steps) to 48 s (16 atoms, 180 k-points, 9 steps) on 16 vCPUs (AMD EPYC), summing to 2.8 min.", "r²SCAN single point with band energies (8 atoms, 768 k-points, bands at 346 k-points, spin-polarised): 17 s on 16 vCPUs (AMD EPYC).", "Together these used 3.3 vCPU-hours."]}}